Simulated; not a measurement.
{"formula": "BiIn3Te2", "space_group": "I4/mmm", "property": "band gap", "method": {"name": "HSE06, without phonons or spin–orbit coupling, but for the values that name the coupling", "program": "dft", "known_error": "In our tests HSE06 closed several narrow gaps, of up to 0.3 eV, and an optical one of 0.75 eV. A zero can also be false where the real crystal has a lower symmetry."}, "notes": ["The calculation keeps the crystal's symmetry, so it could miss a gap that needs orbitals or charges to order, or atoms to pair."], "values": {"band_gap_eV": 0.0, "band_gap_with_spin_orbit_eV": 0.0}, "structure": {"cell": {"a": 4.398, "c": 18.487}, "sites": [["Bi", "2a", 0, 0, 0], ["In", "2b", 0, 0, 0.5], ["In", "4e", 0, 0, 0.1661], ["Te", "4e", 0, 0, 0.3294]], "relaxed_in": "r²SCAN+rVV10", "starting_structure": "a calculated one from the Alexandria database"}, "ground_state": {"method": "r²SCAN+rVV10", "program": "dft", "energy_above_hull_meV_per_atom": 30, "band_gap_eV": 0.0, "band_gap_with_spin_orbit_eV": 0.0, "magnetic_order": "none"}, "notes_on_the_results": {"notes": ["When HSE06 is made self-consistent with spin–orbit coupling, there is still no gap."]}, "run_times": {"this_property": ["HSE06 single point with band energies (6 atoms, 72 k-points, bands at 7 k-points): 70 s on 16 vCPUs (AMD EPYC).", "r²SCAN+SOC single point with band energies (6 atoms, 144 k-points, with a search for the band edges over many further k-points): 14 s on 16 vCPUs (AMD EPYC).", "HSE06+SOC single point with band energies (6 atoms, 72 k-points, bands at 3 k-points): 4.1 min on 16 vCPUs (AMD EPYC).", "r²SCAN single point, 2 runs (6 atoms): 6 s (64 k-points) and 10 s (512 k-points) on 4 vCPUs (AMD EPYC).", "r²SCAN single point with band energies (6 atoms, 243 k-points, bands at 127 k-points): 16 s on 4 vCPUs (AMD EPYC).", "Together these used 90 vCPU-minutes."]}}